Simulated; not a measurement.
{"material": "Ag on AlAs(110)", "family": "semiconductors under one contact", "design": {"semiconductor": "AlAs", "face": "(110)", "contact": "Ag"}, "name": "Ag on AlAs(110)", "semiconductor": "AlAs", "semiconductor_face": "(110)", "contact": "Ag", "contact_structure": "fcc", "contact_space_group": "Fm-3m", "spin": "none, so any magnetic order is left out", "terminating_element": null, "segregated_element": null, "method": "Periodic cells of alternating semiconductor and contact, each with two interfaces and its own orientation of the contact, which takes the strain. The learned potential PET-MAD chose each cell's endings and arrangement. Our DFT code then relaxed all but the semiconductor's middle in r²SCAN (PAW, 480 eV). A barrier joins r²SCAN's Fermi level to the bulk's HSE06 band edges through the electrostatic potential in that middle, with spin–orbit coupling in the valence edge. It and the interface energy are means of the cell's two interfaces. The interface energy is against the bulk semiconductor and the strained contact, whose strain energy is the learned potential's, at the chemical potentials given, which are in the middle of any range that is left free, and against the pure element for any added atoms. That with no reservoir has each cell at the potentials that favour it least, of those that the two crystals allow. A relaxation has settled once its forces are under 0.12 eV/Å and the next step promises under 0.03 eV, or once they are under 0.35 eV/Å and two steps have gained under 0.03 eV.", "check_against_measurements": {"summary": "The calculated electron barriers were compared with 84 published values, for cleanly laid metals and a few silicides on 16 semiconductors, and their difference between two semiconductors under one contact was 0.42 eV off (root mean square), or 0.38 eV without two partly finished cases. Diamond, SiC, GaN and ZnO were then set aside, as their barriers had been 0.6 to 1.2 eV off in separate checks of changing the contact, and on the other eleven it was 0.30 eV off, against 0.58 eV for predicting none, with barriers that were 0.16 eV too low on average, and nearly 0.4 eV on ZnS, ZnTe and CdTe. The difference between two contacts on one III–V crystal was worse than predicting none, and so was that between two nitrides or other such compounds on Si or Ge. On Ge, counting a later comparison, six of the seven contacts that were calculated under 0.35 eV measure 0.49 to 0.60. The ordered alloys, InAs, GaSb, AlSb, AlP, BP, BAs, BeTe, CdSe, the polar faces of CdS, compound contacts on any of these but Si and Ge, hole barriers, interface energies and the effect of changing the face are unchecked.", "properties": {"electron barrier": {"bar": "missed, with an error in a change of 0.42 eV, against a bar of 0.40 and 1.50 for predicting no change, once two partly finished cases are counted", "least_change_taken_as_resolved": "0.45 eV"}}, "failed": {"a barrier's change between two contacts on one III–V crystal": "an error in a change of 0.22 eV, against a bar of 0.40 and 0.17 for predicting no change", "a barrier's change between two nitrides or other such compounds on Si or Ge": "an error in a change of 0.36 eV, against a bar of 0.40 and 0.26 for predicting no change"}}, "notes": ["arsenic's chemical potential is against its layers as r²SCAN relaxed them, which lie much further apart than in grey arsenic", "every interface is clean and at 0 K; the search lets the outer 3 to 4 Å of each crystal mix, which for a reactive metal can take up most or all of the contact, as that may be only 11 Å thick", "the search is short and can miss the lowest arrangement, and the barriers have no image lowering or band bending", "the k-mesh is shifted to leave out the zone's centre, so states at a band's very edge aren't sampled; a negative barrier means that the Fermi level lies in the band, and its size is rough", "VASP supplied the band edges' small steps from the k-mesh to the true extrema, and the spin–orbit shift"], "electron_barrier_eV": 1.0, "hole_barrier_eV": 0.99, "hse06_band_gap_eV": 1.99, "interface_energy_J_per_m2": 1.0, "interface_energy_with_no_reservoir_J_per_m2": 1.0, "values_are": "means over the cells", "cells_without_a_result": 0, "barrier_standard_error_eV": 0.08, "barrier_standard_error_is": "from the 0.14 eV by which such a contact's cells usually scatter", "chemical_potentials_against_the_elements_eV": {"Al": -0.63, "As": -0.63, "Ag": 0.0}, "cells": [{"contact_face": "(110)", "contact_strains_percent": [-2.2, -2.2], "area_angstrom2": 45.6, "formula": "Ag32Al26As26", "electron_barrier_eV": 1.06, "hole_barrier_eV": 0.94, "interface_energy_J_per_m2": 0.93, "k_mesh": [4, 4, 1], "largest_force_eV_per_angstrom": 0.026, "relaxation_settled": true, "thickest_mixed_layer_angstrom": 0.0, "contact_atoms": 32, "contact_atoms_over_3.6_angstrom_from_the_semiconductors": 20, "structure_from_the_learned_potential": {"lattice_angstrom": [[4.014, 5.676, 0.0], [-4.014, 5.676, 0.0], [-0.011, -2.856, 38.162]], "species": ["Ag", "Ag", "Ag", "Ag", "Ag", "Ag", "Ag", "Ag", "Ag", "Ag", "Al", "Al", "As", "As", "As", "As", "Al", "Al", "Al", "Al", "As", "As", "Al", "As", "Al", "As", "Al", "As", "Al", "As", "Al", "As", "Al", "As", "Al", "As", "Al", "As", "Al", "As", "Al", "As", "Al", "As", "Al", "As", "Al", "As", "Al", "As", "As", "As", "Al", "Al", "Al", "Al", "As", "As", "As", "As", "Al", "Al", "Ag", "Ag", "Ag", "Ag", "Ag", "Ag", "Ag", "Ag", "Ag", "Ag", "Ag", "Ag", "Ag", "Ag", "Ag", "Ag", "Ag", "Ag", "Ag", "Ag", "Ag", "Ag"], "cartesian_positions_angstrom": [[3.1, 6.34, -16.128], [-0.914, 6.34, -16.128], [-0.91, 9.178, -16.085], [-0.91, 3.501, -16.085], [1.145, 2.106, -14.599], [1.145, 7.783, -14.599], [-2.946, 4.9, -14.575], [1.068, 4.9, -14.575], [-0.93, 6.415, -13.23], [3.084, 6.415, -13.23], [-2.009, 8.529, -12.115], [2.005, 8.529, -12.115], [0.003, 4.279, -12.06], [0.003, 9.956, -12.06], [2.009, 7.106, -10.061], [-2.005, 7.106, -10.061], [0.011, 5.686, -10.022], [0.011, 11.362, -10.022], [-2.003, 8.517, -8.027], [2.01, 8.517, -8.026], [0.004, 9.932, -8.03], [0.004, 4.256, -8.03], [0.0, 0.0, -6.021], [-2.007, 7.095, -6.021], [0.0, 5.676, -6.021], [2.007, 7.095, -6.021], [2.007, 2.838, -4.014], [0.0, 9.934, -4.014], [2.007, 8.514, -4.014], [0.0, 4.257, -4.014], [0.0, 0.0, -2.007], [-2.007, 7.095, -2.007], [0.0, 5.676, -2.007], [2.007, 7.095, -2.007], [-2.007, 8.514, 0.0], [0.0, 9.934, 0.0], [-2.007, 2.838, 0.0], [0.0, 4.257, 0.0], [0.0, 0.0, 2.007], [-2.007, 7.095, 2.007], [0.0, 5.676, 2.007], [2.007, 7.095, 2.007], [2.007, 2.838, 4.014], [0.0, 9.934, 4.014], [-2.007, 2.838, 4.014], [0.0, 4.257, 4.014], [0.0, 0.0, 6.021], [-2.007, 7.095, 6.021], [0.0, 5.676, 6.021], [2.007, 7.095, 6.021], [-0.002, 4.254, 8.028], [-0.002, 9.93, 8.028], [2.005, 8.516, 8.027], [-2.009, 8.516, 8.027], [0.001, 5.681, 10.021], [0.001, 11.358, 10.021], [-2.014, 7.101, 10.061], [1.999, 7.101, 10.061], [-0.015, 4.275, 12.059], [-0.016, 9.952, 12.06], [1.987, 8.523, 12.114], [-2.026, 8.523, 12.115], [-0.943, 6.41, 13.232], [3.074, 6.413, 13.233], [1.057, 4.891, 14.572], [-2.959, 4.891, 14.574], [1.13, 7.775, 14.6], [1.133, 2.099, 14.602], [-0.921, 3.49, 16.083], [-0.921, 9.167, 16.086], [-0.925, 6.328, 16.127], [3.086, 6.328, 16.128], [-2.93, 4.901, 17.563], [1.071, 2.071, 17.595], [1.082, 4.9, 17.564], [1.071, 7.748, 17.596], [3.083, 6.321, 19.079], [-0.931, 3.483, 19.082], [-0.931, 6.321, 19.079], [-0.931, 9.16, 19.082], [1.083, 7.734, 20.599], [-2.942, 4.906, 20.567], [1.083, 2.058, 20.599], [1.072, 4.906, 20.567]]}, "structure_relaxed_in_r2scan": {"lattice_angstrom": [[4.014, 5.676, 0.0], [-4.014, 5.676, 0.0], [-0.003, -2.853, 38.154]], "species": ["Ag", "Ag", "Ag", "Ag", "Ag", "Ag", "Ag", "Ag", "Ag", "Ag", "Al", "Al", "As", "As", "As", "As", "Al", "Al", "Al", "Al", "As", "As", "Al", "As", "Al", "As", "Al", "As", "Al", "As", "Al", "As", "Al", "As", "Al", "As", "Al", "As", "Al", "As", "Al", "As", "Al", "As", "Al", "As", "Al", "As", "Al", "As", "As", "As", "Al", "Al", "Al", "Al", "As", "As", "As", "As", "Al", "Al", "Ag", "Ag", "Ag", "Ag", "Ag", "Ag", "Ag", "Ag", "Ag", "Ag", "Ag", "Ag", "Ag", "Ag", "Ag", "Ag", "Ag", "Ag", "Ag", "Ag", "Ag", "Ag"], "cartesian_positions_angstrom": [[3.09, 6.336, -16.125], [-0.924, 6.336, -16.125], [-0.915, 9.178, -16.089], [-0.915, 3.502, -16.089], [1.149, 2.108, -14.627], [1.149, 7.784, -14.627], [-2.947, 4.906, -14.58], [1.067, 4.906, -14.58], [-0.936, 6.411, -13.235], [3.078, 6.411, -13.235], [-2.013, 8.524, -12.124], [2.001, 8.524, -12.124], [-0.008, 4.272, -12.05], [-0.008, 9.949, -12.05], [2.009, 7.1, -10.046], [-2.005, 7.1, -10.046], [0.011, 5.678, -10.021], [0.011, 11.354, -10.021], [-2.007, 8.516, -8.032], [2.007, 8.516, -8.032], [0.0, 9.933, -8.021], [-0.0, 4.257, -8.021], [0.0, 0.0, -6.021], [-2.007, 7.095, -6.021], [0.0, 5.676, -6.021], [2.007, 7.095, -6.021], [2.007, 2.838, -4.014], [0.0, 9.934, -4.014], [2.007, 8.514, -4.014], [0.0, 4.257, -4.014], [0.0, 0.0, -2.007], [-2.007, 7.095, -2.007], [0.0, 5.676, -2.007], [2.007, 7.095, -2.007], [-2.007, 8.514, 0.0], [0.0, 9.934, 0.0], [-2.007, 2.838, 0.0], [0.0, 4.257, 0.0], [0.0, 0.0, 2.007], [-2.007, 7.095, 2.007], [0.0, 5.676, 2.007], [2.007, 7.095, 2.007], [2.007, 2.838, 4.014], [0.0, 9.934, 4.014], [-2.007, 2.838, 4.014], [0.0, 4.257, 4.014], [0.0, 0.0, 6.021], [-2.007, 7.095, 6.021], [0.0, 5.676, 6.021], [2.007, 7.095, 6.021], [-0.003, 4.256, 8.02], [-0.003, 9.933, 8.02], [2.004, 8.515, 8.033], [-2.01, 8.515, 8.033], [0.007, 5.675, 10.023], [0.007, 11.352, 10.023], [-2.009, 7.098, 10.047], [2.005, 7.098, 10.047], [-0.013, 4.268, 12.051], [-0.013, 9.945, 12.051], [1.996, 8.52, 12.127], [-2.018, 8.52, 12.127], [-0.942, 6.405, 13.237], [3.072, 6.406, 13.237], [1.062, 4.898, 14.581], [-2.952, 4.898, 14.582], [1.143, 7.776, 14.63], [1.144, 2.1, 14.63], [-0.919, 3.492, 16.091], [-0.919, 9.168, 16.092], [-0.928, 6.325, 16.127], [3.085, 6.325, 16.127], [-2.924, 4.902, 17.57], [1.06, 2.077, 17.625], [1.089, 4.902, 17.57], [1.06, 7.753, 17.625], [3.079, 6.323, 19.067], [-0.934, 3.485, 19.09], [-0.934, 6.323, 19.067], [-0.934, 9.162, 19.091], [1.09, 7.738, 20.587], [-2.953, 4.913, 20.533], [1.09, 2.062, 20.587], [1.061, 4.913, 20.533]]}}, {"contact_face": "(100)", "contact_strains_percent": [3.7, -2.2], "area_angstrom2": 68.4, "formula": "Ag59Al39As39", "electron_barrier_eV": 0.98, "hole_barrier_eV": 1.02, "interface_energy_J_per_m2": 1.02, "k_mesh": [6, 2, 1], "largest_force_eV_per_angstrom": 0.063, "relaxation_settled": true, "thickest_mixed_layer_angstrom": 0.0, "contact_atoms": 59, "contact_atoms_over_3.6_angstrom_from_the_semiconductors": 40, "structure_from_the_learned_potential": {"lattice_angstrom": [[0.0, 5.676, 0.0], [-12.041, 0.0, 0.0], [2.026, -0.324, 41.323]], "species": ["Ag", "Ag", "Ag", "Ag", "Ag", "Ag", "Ag", "Ag", "Ag", "Ag", "Ag", "Ag", "Ag", "Ag", "Ag", "Ag", "Ag", "Al", "As", "Al", "As", "Al", "As", "As", "As", "As", "Al", "Al", "Al", "Al", "Al", "Al", "As", "As", "As", "Al", "As", "Al", "As", "Al", "As", "Al", "As", "Al", "As", "Al", "As", "Al", "As", "Al", "As", "Al", "As", "Al", "As", "Al", "As", "Al", "As", "Al", "As", "Al", "As", "Al", "As", "Al", "As", "Al", "As", "Al", "As", "Al", "As", "Al", "As", "Al", "As", "As", "As", "As", "Al", "Al", "Al", "Al", "Al", "Al", "As", "As", "As", "As", "As", "Al", "Al", "As", "Al", "Ag", "Ag", "Ag", "Ag", "Ag", "Ag", "Ag", "Ag", "Ag", "Ag", "Ag", "Ag", "Ag", "Ag", "Ag", "Ag", "Ag", "Ag", "Ag", "Ag", "Ag", "Ag", "Ag", "Ag", "Ag", "Ag", "Ag", "Ag", "Ag", "Ag", "Ag", "Ag", "Ag", "Ag", "Ag", "Ag", "Ag", "Ag", "Ag", "Ag", "Ag", "Ag"], "cartesian_positions_angstrom": [[-11.167, 0.963, -16.563], [-8.078, 0.922, -16.52], [-4.997, 0.962, -16.554], [-11.144, 3.824, -16.545], [-5.021, 3.827, -16.534], [-8.08, 3.777, -16.513], [-2.063, 3.887, -16.508], [-2.063, 1.034, -16.473], [-9.733, 2.325, -14.607], [-6.426, 2.326, -14.598], [-9.661, 5.159, -14.475], [-6.511, 5.158, -14.459], [-3.554, 5.364, -14.439], [-0.568, 5.361, -14.441], [-0.621, 2.47, -14.388], [-3.499, 2.473, -14.368], [-8.088, 1.122, -12.782], [-2.009, 2.851, -12.058], [-0.021, 4.328, -12.121], [-5.983, 2.886, -12.074], [-3.996, 4.321, -12.11], [-10.066, 2.912, -12.068], [-8.017, 4.321, -11.993], [-2.004, 1.403, -10.077], [-10.046, 1.433, -10.062], [-6.0, 1.431, -10.056], [-0.005, 5.669, -10.049], [-4.003, 5.667, -10.043], [-8.02, 5.706, -9.954], [-2.004, 2.826, -8.041], [-6.003, 2.841, -8.023], [-10.046, 2.841, -8.024], [-0.004, 4.258, -8.041], [-4.003, 4.256, -8.037], [-8.025, 4.239, -8.007], [0.0, 0.0, -6.021], [-2.007, 1.419, -6.021], [-8.028, 0.0, -6.021], [-10.034, 1.419, -6.021], [-4.014, 0.0, -6.021], [-6.021, 1.419, -6.021], [-10.034, 2.838, -4.014], [0.0, 4.257, -4.014], [-6.021, 2.838, -4.014], [-8.028, 4.257, -4.014], [-2.007, 2.838, -4.014], [-4.014, 4.257, -4.014], [-8.028, 0.0, -2.007], [-10.034, 1.419, -2.007], [-4.014, 0.0, -2.007], [-6.021, 1.419, -2.007], [0.0, 0.0, -2.007], [-2.007, 1.419, -2.007], [-6.021, 2.838, 0.0], [-8.028, 4.257, 0.0], [-2.007, 2.838, 0.0], [-4.014, 4.257, 0.0], [-10.034, 2.838, 0.0], [-12.041, 4.257, 0.0], [-4.014, 0.0, 2.007], [-6.021, 1.419, 2.007], [0.0, 0.0, 2.007], [-2.007, 1.419, 2.007], [-8.028, 0.0, 2.007], [-10.034, 1.419, 2.007], [-2.007, 2.838, 4.014], [-4.014, 4.257, 4.014], [-10.034, 2.838, 4.014], [0.0, 4.257, 4.014], [-6.021, 2.838, 4.014], [-8.028, 4.257, 4.014], [0.0, 0.0, 6.021], [-2.007, 1.419, 6.021], [-8.028, 0.0, 6.021], [-10.034, 1.419, 6.021], [-4.014, 0.0, 6.021], [-6.021, 1.419, 6.021], [-4.018, 4.25, 8.014], [-8.029, 4.251, 8.015], [-0.003, 4.249, 8.046], [-10.036, 2.844, 8.019], [-2.011, 2.842, 8.021], [-6.024, 2.835, 8.04], [-4.055, 5.69, 9.986], [-7.997, 5.689, 9.991], [-12.048, 5.665, 10.054], [-10.054, 1.412, 10.053], [-1.999, 1.413, 10.055], [-6.027, 1.445, 10.084], [-4.077, 4.196, 11.952], [-7.98, 4.194, 11.958], [-10.089, 2.942, 12.06], [-1.97, 2.939, 12.064], [-0.011, 4.414, 12.199], [-6.026, 2.692, 12.252], [-9.137, 0.687, 12.767], [-2.982, 0.711, 12.778], [-4.585, 4.913, 14.55], [-7.522, 4.925, 14.553], [-7.476, 2.101, 14.531], [-4.655, 2.089, 14.547], [-1.474, 4.892, 14.621], [-10.639, 4.894, 14.627], [-10.583, 2.082, 14.617], [-1.52, 2.081, 14.627], [-3.073, 0.649, 16.596], [-9.039, 0.653, 16.598], [-3.072, 3.499, 16.614], [-9.042, 3.502, 16.615], [-6.06, 3.515, 16.624], [-6.06, 0.645, 16.626], [-0.034, 3.476, 16.667], [-0.034, 0.663, 16.678], [-4.559, 2.071, 18.66], [-1.575, 2.072, 18.667], [-10.536, 2.073, 18.67], [-7.554, 2.072, 18.664], [-4.555, 4.91, 18.686], [-1.564, 4.912, 18.67], [-10.547, 4.913, 18.674], [-7.557, 4.912, 18.689], [-3.054, 0.656, 20.723], [-0.037, 0.665, 20.678], [-9.058, 0.657, 20.726], [-6.054, 0.65, 20.725], [-3.054, 3.487, 20.72], [-0.037, 3.496, 20.676], [-9.057, 3.488, 20.723], [-6.054, 3.478, 20.727], [-1.514, 4.926, 22.726], [-10.6, 4.925, 22.724], [-7.564, 4.895, 22.757], [-4.543, 4.894, 22.758], [-1.515, 2.089, 22.744], [-10.601, 2.089, 22.741], [-7.563, 2.054, 22.778], [-4.543, 2.054, 22.78]]}, "structure_relaxed_in_r2scan": {"lattice_angstrom": [[0.0, 5.676, 0.0], [-12.041, 0.0, 0.0], [2.027, -0.326, 41.283]], "species": ["Ag", "Ag", "Ag", "Ag", "Ag", "Ag", "Ag", "Ag", "Ag", "Ag", "Ag", "Ag", "Ag", "Ag", "Ag", "Ag", "Ag", "Al", "As", "Al", "As", "Al", "As", "As", "As", "As", "Al", "Al", "Al", "Al", "Al", "Al", "As", "As", "As", "Al", "As", "Al", "As", "Al", "As", "Al", "As", "Al", "As", "Al", "As", "Al", "As", "Al", "As", "Al", "As", "Al", "As", "Al", "As", "Al", "As", "Al", "As", "Al", "As", "Al", "As", "Al", "As", "Al", "As", "Al", "As", "Al", "As", "Al", "As", "Al", "As", "As", "As", "As", "Al", "Al", "Al", "Al", "Al", "Al", "As", "As", "As", "As", "As", "Al", "Al", "As", "Al", "Ag", "Ag", "Ag", "Ag", "Ag", "Ag", "Ag", "Ag", "Ag", "Ag", "Ag", "Ag", "Ag", "Ag", "Ag", "Ag", "Ag", "Ag", "Ag", "Ag", "Ag", "Ag", "Ag", "Ag", "Ag", "Ag", "Ag", "Ag", "Ag", "Ag", "Ag", "Ag", "Ag", "Ag", "Ag", "Ag", "Ag", "Ag", "Ag", "Ag", "Ag", "Ag"], "cartesian_positions_angstrom": [[-11.174, 0.949, -16.567], [-8.079, 0.915, -16.502], [-4.996, 0.948, -16.558], [-11.171, 3.816, -16.544], [-5.0, 3.816, -16.536], [-8.079, 3.775, -16.5], [-2.066, 3.882, -16.486], [-2.066, 1.029, -16.455], [-9.759, 2.317, -14.616], [-6.4, 2.312, -14.602], [-9.686, 5.133, -14.521], [-6.489, 5.128, -14.505], [-3.578, 5.355, -14.423], [-0.55, 5.353, -14.425], [-0.626, 2.452, -14.401], [-3.498, 2.454, -14.38], [-8.095, 1.037, -12.888], [-2.008, 2.866, -12.049], [-0.0, 4.292, -12.104], [-6.036, 2.888, -12.074], [-4.014, 4.285, -12.092], [-10.012, 2.91, -12.074], [-8.016, 4.332, -11.883], [-2.005, 1.398, -10.081], [-10.051, 1.448, -10.048], [-5.998, 1.444, -10.042], [0.003, 5.671, -10.056], [-4.013, 5.67, -10.051], [-8.023, 5.738, -9.922], [-2.004, 2.825, -8.055], [-6.0, 2.851, -8.028], [-10.052, 2.85, -8.028], [-0.01, 4.265, -8.034], [-4.0, 4.264, -8.031], [-8.026, 4.245, -7.989], [0.0, 0.0, -6.021], [-2.007, 1.419, -6.021], [-8.028, 0.0, -6.021], [-10.034, 1.419, -6.021], [-4.014, 0.0, -6.021], [-6.021, 1.419, -6.021], [-10.034, 2.838, -4.014], [0.0, 4.257, -4.014], [-6.021, 2.838, -4.014], [-8.028, 4.257, -4.014], [-2.007, 2.838, -4.014], [-4.014, 4.257, -4.014], [-8.028, 0.0, -2.007], [-10.034, 1.419, -2.007], [-4.014, 0.0, -2.007], [-6.021, 1.419, -2.007], [0.0, 0.0, -2.007], [-2.007, 1.419, -2.007], [-6.021, 2.838, 0.0], [-8.028, 4.257, 0.0], [-2.007, 2.838, 0.0], [-4.014, 4.257, 0.0], [-10.034, 2.838, 0.0], [-12.041, 4.257, 0.0], [-4.014, 0.0, 2.007], [-6.021, 1.419, 2.007], [0.0, 0.0, 2.007], [-2.007, 1.419, 2.007], [-8.028, 0.0, 2.007], [-10.034, 1.419, 2.007], [-2.007, 2.838, 4.014], [-4.014, 4.257, 4.014], [-10.034, 2.838, 4.014], [0.0, 4.257, 4.014], [-6.021, 2.838, 4.014], [-8.028, 4.257, 4.014], [0.0, 0.0, 6.021], [-2.007, 1.419, 6.021], [-8.028, 0.0, 6.021], [-10.034, 1.419, 6.021], [-4.014, 0.0, 6.021], [-6.021, 1.419, 6.021], [-4.019, 4.253, 8.005], [-8.031, 4.253, 8.005], [-0.005, 4.262, 8.043], [-10.043, 2.846, 8.026], [-2.007, 2.845, 8.027], [-6.025, 2.84, 8.047], [-4.055, 5.696, 9.985], [-8.003, 5.693, 9.987], [-12.051, 5.667, 10.071], [-10.053, 1.418, 10.043], [-2.006, 1.421, 10.046], [-6.03, 1.456, 10.085], [-4.064, 4.207, 11.927], [-8.003, 4.207, 11.933], [-10.087, 2.928, 12.065], [-1.982, 2.925, 12.074], [-0.013, 4.392, 12.197], [-6.032, 2.737, 12.259], [-9.13, 0.68, 12.826], [-2.975, 0.687, 12.833], [-4.592, 4.885, 14.583], [-7.517, 4.892, 14.586], [-7.462, 2.074, 14.552], [-4.659, 2.068, 14.556], [-1.469, 4.886, 14.65], [-10.646, 4.89, 14.648], [-10.591, 2.08, 14.649], [-1.514, 2.078, 14.654], [-3.072, 0.64, 16.606], [-9.044, 0.642, 16.606], [-3.073, 3.488, 16.624], [-9.042, 3.492, 16.623], [-6.059, 3.492, 16.636], [-6.059, 0.634, 16.639], [-0.034, 3.48, 16.679], [-0.035, 0.656, 16.684], [-4.553, 2.062, 18.662], [-1.57, 2.068, 18.672], [-10.545, 2.069, 18.675], [-7.563, 2.063, 18.664], [-4.551, 4.903, 18.673], [-1.559, 4.91, 18.667], [-10.556, 4.911, 18.669], [-7.564, 4.903, 18.675], [-3.059, 0.648, 20.709], [-0.038, 0.658, 20.676], [-9.056, 0.648, 20.71], [-6.057, 0.642, 20.719], [-3.053, 3.486, 20.713], [-0.039, 3.493, 20.663], [-9.062, 3.487, 20.714], [-6.056, 3.472, 20.716], [-1.511, 4.917, 22.712], [-10.608, 4.917, 22.71], [-7.569, 4.885, 22.748], [-4.544, 4.885, 22.748], [-1.514, 2.082, 22.722], [-10.604, 2.082, 22.718], [-7.566, 2.053, 22.765], [-4.545, 2.052, 22.766]]}}, {"contact_face": "(110)", "contact_strains_percent": [-2.2, -2.2], "area_angstrom2": 68.4, "formula": "Ag56Al39As39", "electron_barrier_eV": 0.96, "hole_barrier_eV": 1.03, "interface_energy_J_per_m2": 1.06, "k_mesh": [4, 4, 1], "largest_force_eV_per_angstrom": 0.031, "relaxation_settled": true, "thickest_mixed_layer_angstrom": 0.0, "contact_atoms": 56, "contact_atoms_over_3.6_angstrom_from_the_semiconductors": 41, "structure_from_the_learned_potential": {"lattice_angstrom": [[4.014, 5.676, 0.0], [-8.028, 5.676, 0.0], [2.55, -1.921, 40.384]], "species": ["Ag", "Ag", "Ag", "Ag", "Ag", "Ag", "Ag", "Ag", "Ag", "Ag", "Ag", "Ag", "Ag", "Ag", "Ag", "Ag", "Ag", "Ag", "Ag", "Al", "As", "As", "Al", "Al", "As", "As", "As", "As", "Al", "Al", "Al", "Al", "Al", "Al", "As", "As", "As", "Al", "As", "Al", "As", "Al", "As", "Al", "As", "Al", "As", "Al", "As", "Al", "As", "Al", "As", "Al", "As", "Al", "As", "Al", "As", "Al", "As", "Al", "As", "Al", "As", "Al", "As", "Al", "As", "Al", "As", "Al", "As", "Al", "As", "Al", "As", "Al", "As", "As", "As", "As", "Al", "Al", "Al", "Al", "Al", "Al", "As", "As", "As", "As", "Al", "Al", "As", "As", "Al", "Ag", "Ag", "Ag", "Ag", "Ag", "Ag", "Ag", "Ag", "Ag", "Ag", "Ag", "Ag", "Ag", "Ag", "Ag", "Ag", "Ag", "Ag", "Ag", "Ag", "Ag", "Ag", "Ag", "Ag", "Ag", "Ag", "Ag", "Ag", "Ag", "Ag", "Ag", "Ag", "Ag", "Ag", "Ag", "Ag", "Ag"], "cartesian_positions_angstrom": [[-6.382, 7.639, -17.247], [-3.694, 8.563, -17.223], [-5.005, 3.792, -17.194], [0.316, 5.756, -17.166], [-1.004, 1.02, -17.173], [-2.354, 4.753, -17.149], [2.307, 4.34, -15.765], [-7.054, 5.239, -15.761], [-4.36, 6.194, -15.768], [-1.676, 7.13, -15.685], [-0.374, 3.408, -15.67], [-2.934, 2.357, -15.561], [-6.422, 7.642, -14.383], [-5.046, 3.791, -14.326], [-3.698, 8.551, -14.25], [-2.371, 4.858, -14.114], [0.311, 5.812, -14.102], [3.036, 6.549, -14.032], [-4.594, 6.326, -12.852], [-1.881, 2.586, -12.242], [-4.067, 10.31, -12.156], [-0.028, 4.245, -12.101], [-5.915, 8.67, -12.021], [-2.195, 8.648, -11.998], [-3.936, 4.01, -11.882], [-2.038, 7.082, -10.092], [1.996, 7.082, -10.056], [-5.982, 7.135, -10.042], [-0.009, 5.654, -10.082], [-3.998, 11.417, -9.98], [-4.016, 5.651, -9.982], [-2.008, 8.491, -8.038], [-2.004, 2.828, -8.039], [-6.01, 8.544, -8.008], [-0.009, 4.266, -8.048], [-3.989, 9.936, -8.029], [-4.018, 4.229, -8.004], [-4.014, 5.676, -6.021], [-2.007, 7.095, -6.021], [-8.028, 5.676, -6.021], [-6.021, 7.095, -6.021], [0.0, 5.676, -6.021], [-2.007, 1.419, -6.021], [-2.007, 8.514, -4.014], [-4.014, 4.257, -4.014], [-6.021, 8.514, -4.014], [-4.014, 9.934, -4.014], [-2.007, 2.838, -4.014], [0.0, 4.257, -4.014], [-4.014, 5.676, -2.007], [-2.007, 7.095, -2.007], [0.0, 0.0, -2.007], [-6.021, 7.095, -2.007], [0.0, 5.676, -2.007], [-2.007, 1.419, -2.007], [-2.007, 8.514, 0.0], [-4.014, 4.257, 0.0], [-6.021, 8.514, 0.0], [-4.014, 9.934, 0.0], [-2.007, 2.838, 0.0], [0.0, 4.257, 0.0], [-4.014, 5.676, 2.007], [-2.007, 7.095, 2.007], [-8.028, 5.676, 2.007], [-6.021, 7.095, 2.007], [0.0, 5.676, 2.007], [-2.007, 1.419, 2.007], [-2.007, 8.514, 4.014], [-4.014, 4.257, 4.014], [2.007, 2.838, 4.014], [-4.014, 9.934, 4.014], [-2.007, 2.838, 4.014], [0.0, 4.257, 4.014], [-4.014, 5.676, 6.021], [-2.007, 7.095, 6.021], [-8.028, 5.676, 6.021], [-6.021, 7.095, 6.021], [0.0, 5.676, 6.021], [-2.007, 1.419, 6.021], [-4.027, 9.904, 8.004], [0.017, 4.257, 8.027], [-4.028, 4.267, 8.049], [-2.003, 2.864, 8.008], [-2.011, 8.508, 8.036], [-6.03, 8.487, 8.04], [-0.0, 5.738, 9.977], [-4.03, 11.316, 9.989], [-4.031, 5.66, 10.079], [2.033, 7.128, 10.043], [-2.028, 7.087, 10.052], [-6.069, 7.074, 10.093], [-3.966, 9.676, 11.895], [1.782, 2.967, 11.992], [-1.921, 2.994, 12.016], [-4.053, 4.255, 12.098], [-0.077, 4.638, 12.157], [-1.886, 8.279, 12.229], [3.331, 6.304, 12.848], [-1.094, 6.556, 14.051], [-3.816, 5.787, 14.134], [-6.494, 4.836, 14.14], [0.212, 2.859, 14.231], [-5.147, 9.446, 14.324], [1.498, 7.634, 14.366], [-3.057, 8.015, 15.598], [-0.489, 9.054, 15.674], [-5.806, 7.116, 15.689], [0.859, 5.223, 15.749], [-1.818, 4.317, 15.763], [3.547, 6.184, 15.763], [-2.472, 10.417, 17.152], [-3.816, 5.727, 17.172], [-1.121, 6.663, 17.184], [-5.129, 9.459, 17.195], [0.2, 2.866, 17.218], [1.524, 7.612, 17.244], [0.873, 5.222, 18.714], [-3.136, 8.069, 18.677], [-1.809, 4.299, 18.722], [3.548, 6.163, 18.701], [-5.823, 7.111, 18.696], [-0.473, 9.033, 18.694], [0.196, 2.851, 20.199], [-3.815, 5.716, 20.184], [1.539, 7.585, 20.207], [-5.152, 9.481, 20.187], [-2.475, 10.439, 20.189], [-1.137, 6.655, 20.191], [3.551, 6.162, 21.703], [-0.466, 9.014, 21.671], [0.864, 5.205, 21.688], [-5.829, 7.139, 21.693], [-3.149, 8.093, 21.667], [-1.806, 4.268, 21.686]]}, "structure_relaxed_in_r2scan": {"lattice_angstrom": [[4.014, 5.676, 0.0], [-8.028, 5.676, 0.0], [2.511, -1.908, 40.348]], "species": ["Ag", "Ag", "Ag", "Ag", "Ag", "Ag", "Ag", "Ag", "Ag", "Ag", "Ag", "Ag", "Ag", "Ag", "Ag", "Ag", "Ag", "Ag", "Ag", "Al", "As", "As", "Al", "Al", "As", "As", "As", "As", "Al", "Al", "Al", "Al", "Al", "Al", "As", "As", "As", "Al", "As", "Al", "As", "Al", "As", "Al", "As", "Al", "As", "Al", "As", "Al", "As", "Al", "As", "Al", "As", "Al", "As", "Al", "As", "Al", "As", "Al", "As", "Al", "As", "Al", "As", "Al", "As", "Al", "As", "Al", "As", "Al", "As", "Al", "As", "Al", "As", "As", "As", "As", "Al", "Al", "Al", "Al", "Al", "Al", "As", "As", "As", "As", "Al", "Al", "As", "As", "Al", "Ag", "Ag", "Ag", "Ag", "Ag", "Ag", "Ag", "Ag", "Ag", "Ag", "Ag", "Ag", "Ag", "Ag", "Ag", "Ag", "Ag", "Ag", "Ag", "Ag", "Ag", "Ag", "Ag", "Ag", "Ag", "Ag", "Ag", "Ag", "Ag", "Ag", "Ag", "Ag", "Ag", "Ag", "Ag", "Ag", "Ag"], "cartesian_positions_angstrom": [[-6.371, 7.639, -17.24], [-3.676, 8.565, -17.238], [-4.992, 3.796, -17.197], [0.326, 5.753, -17.163], [-0.987, 1.02, -17.178], [-2.343, 4.744, -17.151], [2.321, 4.338, -15.761], [-7.056, 5.238, -15.756], [-4.352, 6.183, -15.778], [-1.671, 7.126, -15.69], [-0.366, 3.401, -15.655], [-2.92, 2.342, -15.556], [-6.418, 7.626, -14.393], [-5.047, 3.792, -14.34], [-3.686, 8.537, -14.286], [-2.373, 4.854, -14.146], [0.32, 5.789, -14.111], [3.034, 6.544, -14.001], [-4.56, 6.333, -12.888], [-1.921, 2.575, -12.233], [-4.099, 10.292, -12.133], [-0.052, 4.218, -12.104], [-5.93, 8.647, -12.024], [-2.208, 8.66, -12.009], [-3.96, 4.015, -11.864], [-2.046, 7.09, -10.09], [1.977, 7.083, -10.032], [-5.998, 7.136, -10.025], [-0.017, 5.648, -10.09], [-4.013, 11.42, -9.981], [-4.026, 5.654, -9.985], [-2.015, 8.494, -8.047], [-2.013, 2.834, -8.04], [-6.013, 8.545, -8.014], [-0.014, 4.267, -8.042], [-3.995, 9.941, -8.022], [-4.023, 4.238, -7.999], [-4.014, 5.676, -6.021], [-2.007, 7.095, -6.021], [-8.028, 5.676, -6.021], [-6.021, 7.095, -6.021], [0.0, 5.676, -6.021], [-2.007, 1.419, -6.021], [-2.007, 8.514, -4.014], [-4.014, 4.257, -4.014], [-6.021, 8.514, -4.014], [-4.014, 9.934, -4.014], [-2.007, 2.838, -4.014], [0.0, 4.257, -4.014], [-4.014, 5.676, -2.007], [-2.007, 7.095, -2.007], [0.0, 0.0, -2.007], [-6.021, 7.095, -2.007], [0.0, 5.676, -2.007], [-2.007, 1.419, -2.007], [-2.007, 8.514, 0.0], [-4.014, 4.257, 0.0], [-6.021, 8.514, 0.0], [-4.014, 9.934, 0.0], [-2.007, 2.838, 0.0], [0.0, 4.257, 0.0], [-4.014, 5.676, 2.007], [-2.007, 7.095, 2.007], [-8.028, 5.676, 2.007], [-6.021, 7.095, 2.007], [0.0, 5.676, 2.007], [-2.007, 1.419, 2.007], [-2.007, 8.514, 4.014], [-4.014, 4.257, 4.014], [2.007, 2.838, 4.014], [-4.014, 9.934, 4.014], [-2.007, 2.838, 4.014], [0.0, 4.257, 4.014], [-4.014, 5.676, 6.021], [-2.007, 7.095, 6.021], [-8.028, 5.676, 6.021], [-6.021, 7.095, 6.021], [0.0, 5.676, 6.021], [-2.007, 1.419, 6.021], [-4.017, 9.91, 8.003], [0.02, 4.259, 8.025], [-4.02, 4.269, 8.04], [-1.998, 2.862, 8.015], [-2.003, 8.51, 8.04], [-6.025, 8.49, 8.05], [0.012, 5.725, 9.99], [-4.006, 11.322, 9.993], [-4.008, 5.654, 10.083], [2.041, 7.12, 10.025], [-2.014, 7.084, 10.035], [-6.045, 7.083, 10.094], [-3.931, 9.69, 11.879], [1.842, 2.978, 12.006], [-1.899, 2.966, 12.012], [-4.014, 4.245, 12.094], [-0.055, 4.595, 12.155], [-1.853, 8.293, 12.211], [3.318, 6.282, 12.889], [-1.102, 6.56, 14.031], [-3.83, 5.771, 14.148], [-6.518, 4.833, 14.185], [0.229, 2.831, 14.263], [-5.151, 9.431, 14.359], [1.498, 7.628, 14.377], [-3.06, 8.002, 15.596], [-0.499, 9.049, 15.658], [-5.812, 7.104, 15.709], [0.854, 5.225, 15.756], [-1.812, 4.327, 15.759], [3.534, 6.177, 15.791], [-2.48, 10.414, 17.169], [-3.825, 5.727, 17.167], [-1.124, 6.671, 17.196], [-5.134, 9.462, 17.222], [0.197, 2.87, 17.241], [1.513, 7.63, 17.241], [0.875, 5.227, 18.717], [-3.144, 8.069, 18.661], [-1.821, 4.312, 18.719], [3.543, 6.174, 18.701], [-5.83, 7.116, 18.7], [-0.484, 9.041, 18.685], [0.178, 2.861, 20.191], [-3.828, 5.728, 20.176], [1.538, 7.593, 20.188], [-5.157, 9.482, 20.174], [-2.486, 10.449, 20.184], [-1.143, 6.667, 20.171], [3.533, 6.165, 21.688], [-0.478, 9.022, 21.644], [0.852, 5.216, 21.664], [-5.847, 7.15, 21.678], [-3.171, 8.101, 21.649], [-1.821, 4.287, 21.678]]}}], "run_times": ["structure search with the learned potential PET-MAD, 3 runs (84 to 137 atoms): 334 to 488 s each on 16 vCPUs (AMD EPYC, Intel Xeon).", "r²SCAN relaxation in our DFT code, 3 runs (84 to 137 atoms): 71 to 211 s each on 16 vCPUs (AMD EPYC).", "r²SCAN single point in our DFT code (84 atoms): 310 s on 16 vCPUs (Intel Xeon).", "r²SCAN single point in our DFT code, 2 runs (134 to 137 atoms): 233 to 372 s each on 16 vCPUs (AMD EPYC, Intel Xeon)."]}